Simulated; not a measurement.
{"material": "amorphous SiO₂/largely crystalline HfO₂ with an oxide layer of 75% Dy and 25% Ta", "family": "dipole layers between amorphous silica and largely crystalline hafnia", "design": {"dopant": "Dy", "codopant": "Ta", "share": 25}, "added_cations_1e14_per_cm2": {"Dy": 5.44, "Ta": 1.81}, "method": "Learned potentials made this structure. NEP89 quenched the two films, and PET-MAD relaxed them, and then, with every mass set to 25 u, melted the middle of the stack at 5000 K, held it at 3200 K for 4.5 ps, cooled it to 1400 K in 9 ps and then to 100 K, and relaxed it. r²SCAN in our DFT code at 500 eV (PAW, Γ point, dipole correction) then relaxed it for up to 12 steps, towards 0.12 eV/Å. Atoms tagged 0 stayed where the potentials put them, and those tagged 2 moved as one body. The undoped stacks' and crystalline oxides' values were calculated beforehand in our DFT code, with the same PAW files. A threshold shift is the vacuum step of a blank, which is the same stack with a layer of HfO₂, less this stack's. The learned potential is poor for open 4f shells, so it melted Y in place of Dy, and only the DFT relaxation tells the two apart. There Dy is trivalent, with its 4f electrons held in the core, so their levels are left out of the gap.", "check_against_measurements": "This method missed its check: for six elements, differences between mean shifts were 0.32 V off, where 0.25 was allowed and predicting no change gives 0.44. That supports a large change's direction, and not its size. The other quantities are unchecked. Measured with Dy alone, in other stacks: about −0.25 V from a 1 nm cap, of which an unknown share reached the interface (Van Elshocht et al., Journal of Vacuum Science and Technology B 27, 209, 2009).", "limits": "There is no silicon channel, gate metal or fixed charge, and the layer was put at the interface by hand. The potentials have no explicit long-range electrostatics. PET-MAD's energies favour large dipoles more than r²SCAN's do, so it probably exaggerates differences between layers. The slab's free faces can set its gap. The melt's height is fixed by an assumed volume for each oxide, which the added thickness mostly repeats.", "note": "This is one small glass. Its step scatters from glass to glass by 0.6 to 1.2 V, depending on the layer, so only the mean of many is a prediction. A state's shares are as our DFT code divides it among the atoms, and another division would give other shares.", "caution": "Some of these results are doubtful; see the notes after them.", "zero_of_the_shifts": "The blank only adds HfO₂ to HfO₂, which should shift nothing, yet its vacuum step lies 0.26 ± 0.05 V from that of the stack with no layer, for an unknown cause. So the zero of these shifts is unsure by about that much, and those from the blank were mostly more negative than the measured ones.", "threshold_shift_of_all_cells_V": {"mean": -0.302, "standard_error": 0.072, "cells": 127, "mean_from_the_stack_with_no_layer": -0.039}, "r2SCAN": {"vacuum_step_hafnia_less_silica_eV": -0.459, "slab_gap_eV": 3.917, "highest_filled_state_shares": {"O": 0.96, "Si": 0.0, "Hf": 0.04, "Dy": 0.0, "Ta": 0.0}, "lowest_empty_state_shares": {"O": 0.42, "Si": 0.01, "Hf": 0.18, "Dy": 0.04, "Ta": 0.35}, "threshold_shift_V": -1.149, "largest_force_left_eV_per_angstrom": 0.117, "dopants": {"Dy": {"effective_coordination_number": 5.12, "oxygen_bond_angstrom": 2.257, "share_of_its_oxygens_on_Si": 0.48, "share_of_its_oxygens_on_Hf": 0.61}, "Ta": {"effective_coordination_number": 5.03, "oxygen_bond_angstrom": 1.935, "share_of_its_oxygens_on_Si": 0.18, "share_of_its_oxygens_on_Hf": 0.82}}, "Si_O_Si_bridges": 41, "oxygens_on_one_Si": 14, "O_O_bonds": 0}, "structure_from_the_learned_potentials": {"cell_angstrom": [10.5, 10.5, 29.0], "elements": "O O O Si O Si O Si O O O Si Si O Si O Si O O Si O O O Si Si O O O Si Si O Si O Si O Si O Si O Si O O Si O Si O O O O Si O O O O O O O O O O Si O Si O Si O O O O O Si O Hf Hf O Hf O O O O O O Hf O Hf Hf O Hf O Hf O O O O O Hf Hf Hf O O Hf O Hf O O O O Hf Hf O O O Hf O O O Hf O O Hf O O O Hf O O O O O O Hf O Hf O O O Hf O O Hf O O Hf O Dy O O O O O Ta O O O Dy Dy Ta O Dy O Dy O O O O Dy", "tags": "1110100110100011111010010000001110010101011001001011010100111100100011102221121221221211112211121112121211212121221211222122212121112122121212211111111111111111111111", "positions_angstrom": [[2.514, 5.745, 9.75], [6.096, 0.275, 11.588], [4.427, 0.483, 9.644], [3.048, 6.274, 8.33], [5.918, 5.851, 9.834], [3.704, 4.766, 5.865], [3.866, 1.414, 7.376], [4.518, 0.483, 11.241], [9.401, 0.289, 12.467], [5.513, 8.206, 5.251], [7.986, 6.41, 11.332], [8.765, 9.824, 6.183], [5.03, 0.634, 8.192], [2.208, 0.648, 5.427], [2.379, 9.131, 11.398], [4.035, 1.844, 11.95], [5.642, 7.228, 8.949], [8.048, 9.492, 10.636], [8.952, 1.785, 9.572], [8.962, 6.721, 6.374], [1.785, 3.701, 18.036], [8.94, 5.704, 7.654], [10.147, 10.12, 5.339], [3.714, 4.781, 15.081], [7.987, 1.631, 8.17], [7.657, 6.452, 5.404], [0.04, 3.918, 8.811], [5.44, 9.821, 7.301], [5.764, 9.775, 5.694], [8.961, 4.293, 8.451], [1.342, 9.982, 12.293], [6.632, 9.172, 11.324], [1.065, 1.377, 9.004], [3.611, 1.467, 5.775], [2.461, 5.691, 5.262], [7.09, 5.177, 10.748], [8.666, 0.412, 7.373], [0.03, 2.463, 9.622], [1.766, 6.825, 7.509], [1.08, 10.246, 9.001], [6.324, 6.992, 7.448], [8.097, 4.357, 9.788], [8.714, 5.443, 14.653], [6.371, 1.542, 8.243], [6.106, 6.777, 5.842], [0.335, 2.722, 11.174], [8.414, 3.063, 7.521], [5.112, 5.533, 5.439], [2.277, 9.528, 9.815], [1.471, 6.856, 5.9], [5.93, 8.406, 10.049], [10.336, 9.753, 9.918], [4.819, 0.511, 5.099], [2.104, 4.971, 12.216], [8.879, 8.308, 6.779], [8.376, 3.875, 14.437], [3.632, 4.993, 7.486], [3.628, 3.132, 5.453], [3.853, 9.64, 11.846], [9.546, 5.89, 13.333], [9.505, 9.641, 11.28], [4.017, 6.298, 14.765], [1.202, 9.896, 5.845], [1.726, 8.403, 5.366], [9.463, 6.694, 11.931], [1.096, 9.805, 7.45], [4.09, 7.516, 8.529], [7.354, 10.024, 5.366], [9.659, 8.29, 12.236], [6.756, 4.047, 11.879], [1.771, 6.082, 11.147], [10.402, 6.494, 5.633], [4.054, 9.402, 23.467], [9.311, 9.397, 23.479], [5.201, 0.649, 23.901], [2.424, 9.073, 19.683], [3.917, 4.696, 19.206], [0.275, 2.397, 22.083], [4.227, 9.272, 16.463], [5.526, 5.9, 22.082], [5.197, 4.151, 23.896], [0.91, 4.436, 20.274], [4.05, 5.898, 23.467], [8.057, 2.397, 21.896], [2.781, 0.109, 16.36], [1.392, 0.649, 22.365], [7.11, 4.326, 20.124], [8.429, 6.994, 17.117], [9.411, 3.026, 19.484], [9.259, 4.88, 20.242], [0.278, 9.398, 22.084], [8.052, 5.9, 21.896], [1.458, 0.533, 20.22], [1.21, 9.6, 15.473], [10.28, 3.141, 16.491], [1.387, 7.647, 22.361], [3.885, 2.988, 17.903], [10.246, 9.691, 16.974], [6.775, 7.657, 20.323], [2.761, 0.653, 23.84], [8.509, 2.335, 15.945], [10.454, 7.643, 23.894], [2.262, 5.809, 19.452], [5.196, 7.649, 23.898], [7.461, 1.552, 14.131], [7.262, 0.747, 20.209], [8.015, 0.649, 23.858], [0.724, 0.385, 13.986], [4.051, 2.398, 23.469], [0.249, 2.341, 13.723], [2.8, 5.895, 21.878], [4.338, 4.299, 16.484], [1.388, 4.147, 22.362], [2.806, 9.409, 21.88], [2.504, 1.416, 17.903], [5.532, 9.402, 22.088], [7.341, 2.525, 19.082], [8.884, 8.728, 18.334], [2.757, 4.15, 23.836], [9.309, 2.394, 23.479], [0.272, 5.896, 22.079], [2.454, 1.163, 14.593], [8.012, 7.649, 23.853], [6.642, 4.149, 22.378], [10.454, 4.146, 23.897], [5.383, 2.269, 18.878], [2.804, 2.396, 21.878], [2.052, 4.484, 15.165], [2.758, 7.651, 23.83], [9.152, 5.967, 18.708], [7.562, 9.365, 19.713], [6.564, 9.51, 15.61], [9.306, 5.895, 23.478], [5.871, 9.633, 18.621], [8.011, 4.148, 23.852], [8.061, 9.406, 21.897], [0.75, 2.026, 19.063], [10.458, 0.646, 23.9], [1.275, 7.612, 20.238], [6.646, 0.65, 22.382], [6.464, 6.944, 17.462], [5.531, 2.399, 22.089], [6.641, 7.65, 22.379], [3.675, 7.458, 19.366], [5.578, 6.155, 19.327], [10.114, 0.869, 18.029], [6.716, 8.586, 12.812], [9.735, 5.668, 15.954], [9.59, 0.477, 15.395], [2.258, 7.558, 11.633], [5.828, 0.043, 17.007], [7.463, 0.976, 17.253], [9.128, 8.402, 15.826], [4.154, 3.734, 13.925], [8.113, 9.69, 14.177], [9.065, 2.57, 12.498], [0.869, 4.656, 16.623], [7.484, 6.376, 15.124], [2.204, 3.025, 12.896], [7.618, 3.447, 17.296], [5.764, 2.612, 13.165], [1.371, 6.173, 17.676], [4.585, 1.385, 16.454], [0.133, 6.204, 10.942], [1.632, 9.41, 17.902], [5.51, 7.536, 15.515]]}, "structure_after_r2SCAN": {"cell_angstrom": [10.5, 10.5, 29.0], "elements": "O O O Si O Si O Si O O O Si Si O Si O Si O O Si O O O Si Si O O O Si Si O Si O Si O Si O Si O Si O O Si O Si O O O O Si O O O O O O O O O O Si O Si O Si O O O O O Si O Hf Hf O Hf O O O O O O Hf O Hf Hf O Hf O Hf O O O O O Hf Hf Hf O O Hf O Hf O O O O Hf Hf O O O Hf O O O Hf O O Hf O O O Hf O O O O O O Hf O Hf O O O Hf O O Hf O O Hf O Dy O O O O O Ta O O O Dy Dy Ta O Dy O Dy O O O O Dy", "tags": "1110100110100011111010010000001110010101011001001011010100111100100011102221121221221211112211121112121211212121221211222122212121112122121212211111111111111111111111", "positions_angstrom": [[2.521, 5.742, 9.744], [6.053, 0.241, 11.585], [4.421, 0.484, 9.639], [3.048, 6.274, 8.33], [5.87, 5.817, 9.784], [3.704, 4.766, 5.865], [3.866, 1.414, 7.376], [4.492, 0.534, 11.239], [9.36, 0.387, 12.331], [5.513, 8.206, 5.251], [7.929, 6.489, 11.176], [8.765, 9.824, 6.183], [5.03, 0.634, 8.192], [2.208, 0.648, 5.427], [2.326, 9.168, 11.337], [4.054, 1.931, 11.892], [5.632, 7.216, 8.937], [8.013, 9.498, 10.657], [8.954, 1.794, 9.571], [8.962, 6.721, 6.374], [1.883, 3.81, 17.752], [8.94, 5.704, 7.654], [10.147, 10.12, 5.339], [3.661, 4.974, 14.863], [7.987, 1.631, 8.17], [7.657, 6.452, 5.404], [0.04, 3.918, 8.811], [5.44, 9.821, 7.301], [5.764, 9.775, 5.694], [8.961, 4.293, 8.451], [1.151, 9.982, 12.084], [6.585, 9.152, 11.305], [1.064, 1.381, 8.966], [3.611, 1.467, 5.775], [2.461, 5.691, 5.262], [7.056, 5.189, 10.705], [8.666, 0.412, 7.373], [0.043, 2.459, 9.601], [1.766, 6.825, 7.509], [1.058, 10.253, 8.977], [6.324, 6.992, 7.448], [8.107, 4.349, 9.798], [8.657, 5.454, 14.386], [6.371, 1.542, 8.243], [6.106, 6.777, 5.842], [0.369, 2.706, 11.142], [8.414, 3.063, 7.521], [5.112, 5.533, 5.439], [2.267, 9.533, 9.752], [1.471, 6.856, 5.9], [5.908, 8.401, 10.02], [10.265, 9.74, 9.8], [4.819, 0.511, 5.099], [1.88, 5.076, 12.186], [8.879, 8.308, 6.779], [8.273, 3.897, 14.262], [3.632, 4.993, 7.486], [3.628, 3.132, 5.453], [3.735, 9.752, 11.874], [9.52, 5.786, 13.053], [9.517, 9.677, 11.219], [3.909, 6.509, 14.614], [1.202, 9.896, 5.845], [1.726, 8.403, 5.366], [9.418, 6.752, 11.761], [1.096, 9.805, 7.45], [4.09, 7.516, 8.529], [7.354, 10.024, 5.366], [9.587, 8.321, 12.193], [6.738, 4.078, 11.846], [1.702, 6.162, 11.074], [10.402, 6.494, 5.633], [3.957, 9.316, 23.074], [9.213, 9.311, 23.086], [5.103, 0.563, 23.508], [2.452, 8.964, 19.324], [3.986, 4.536, 18.961], [0.177, 2.311, 21.689], [4.234, 9.41, 16.158], [5.429, 5.815, 21.689], [5.099, 4.066, 23.503], [0.826, 4.326, 19.897], [3.953, 5.812, 23.073], [7.959, 2.311, 21.503], [2.758, 0.164, 16.009], [1.294, 0.563, 21.971], [6.999, 4.24, 19.757], [8.382, 7.031, 16.79], [9.324, 2.972, 19.15], [9.174, 4.83, 19.893], [0.18, 9.312, 21.691], [7.954, 5.814, 21.502], [1.446, 0.487, 19.843], [1.184, 9.664, 15.168], [10.27, 3.159, 16.462], [1.289, 7.562, 21.967], [3.89, 2.981, 17.528], [10.261, 9.677, 16.741], [6.697, 7.569, 19.933], [2.663, 0.568, 23.446], [8.532, 2.352, 15.74], [10.356, 7.557, 23.501], [2.29, 5.672, 19.143], [5.099, 7.563, 23.504], [7.481, 1.585, 13.954], [7.163, 0.653, 19.884], [7.917, 0.563, 23.464], [0.609, 0.491, 13.779], [3.954, 2.312, 23.076], [0.099, 2.469, 13.661], [2.702, 5.809, 21.484], [4.33, 4.428, 16.233], [1.29, 4.061, 21.968], [2.708, 9.324, 21.486], [2.458, 1.479, 17.532], [5.434, 9.316, 21.694], [7.333, 2.428, 18.814], [8.876, 8.68, 18.043], [2.66, 4.064, 23.442], [9.211, 2.308, 23.086], [0.174, 5.81, 21.686], [2.371, 1.26, 14.266], [7.914, 7.563, 23.459], [6.545, 4.063, 21.985], [10.356, 4.06, 23.503], [5.376, 1.91, 18.299], [2.707, 2.31, 21.485], [2.018, 4.57, 14.946], [2.66, 7.565, 23.436], [9.012, 5.906, 18.366], [7.464, 9.286, 19.342], [6.559, 9.724, 15.435], [9.208, 5.809, 23.085], [5.756, 9.604, 18.309], [7.913, 4.062, 23.459], [7.963, 9.32, 21.503], [0.75, 2.039, 18.755], [10.36, 0.56, 23.506], [1.266, 7.535, 19.861], [6.549, 0.564, 21.988], [6.429, 7.036, 17.058], [5.433, 2.313, 21.695], [6.544, 7.564, 21.986], [3.665, 7.304, 18.989], [5.582, 6.074, 18.854], [10.116, 0.81, 17.82], [6.566, 8.532, 12.791], [9.686, 5.674, 15.668], [9.567, 0.5, 15.224], [2.267, 7.6, 11.583], [5.758, 0.257, 16.844], [7.541, 0.941, 17.071], [9.131, 8.429, 15.527], [4.097, 3.971, 13.673], [8.082, 9.763, 14.015], [8.957, 2.657, 12.351], [0.816, 4.722, 16.385], [7.463, 6.446, 14.783], [2.117, 3.112, 12.791], [7.492, 3.412, 17.017], [5.698, 2.688, 13.196], [1.277, 6.205, 17.44], [4.523, 1.512, 15.947], [0.096, 6.384, 10.727], [1.665, 9.391, 17.57], [5.536, 7.756, 15.091]]}, "notes_on_the_results": {"known_limit": "Where our DFT code holds a lanthanide's 4f shell in the core, it uses pslibrary's PAW files with an added f projector. That projector was set by agreement with VASP, so a repeat in VASP isn't wholly independent. "}, "run_times": ["melt and quench of 2 cells with the learned potential PET-MAD, 64 runs (166 atoms): 2,088 to 6,981 s each on 4 vCPUs (AMD EPYC, Intel Xeon).", "r²SCAN relaxation in our DFT code, 127 runs (166 atoms): 126 to 1,321 s each on 16 vCPUs (AMD EPYC, Intel Xeon).", "HSE06 single point in our DFT code, 4 runs (166 atoms): 553 to 970 s each on 16 vCPUs (AMD EPYC, Intel Xeon)."]}